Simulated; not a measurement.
{"material": "TaRu on CdZnTe₂(001)", "family": "metallic compounds on III–V and II–VI semiconductors", "design": {"semiconductor": "CdZnTe2", "face": "(001)", "contact": "TaRu"}, "name": "TaRu on CdZnTe₂(001)", "semiconductor": "CdZnTe2", "semiconductor_face": "(001)", "contact": "TaRu", "contact_structure": "relaxed from COD 1523017", "contact_space_group": "P4/mmm", "spin": "none, so any magnetic order is left out", "terminating_element": null, "segregated_element": null, "method": "Periodic cells of alternating semiconductor and contact, each with two interfaces and its own orientation of the contact, which takes the strain. The learned potential PET-MAD chose each cell's endings and arrangement. Our DFT code then relaxed all but the semiconductor's middle in r²SCAN (PAW, 480 eV). A barrier joins r²SCAN's Fermi level to the bulk's HSE06 band edges through the electrostatic potential in that middle, with spin–orbit coupling in the valence edge. It and the interface energy are means of the cell's two interfaces. The interface energy is against the bulk semiconductor and the strained contact, whose strain energy is the learned potential's, at the chemical potentials given, which are in the middle of any range that is left free, and against the pure element for any added atoms. That with no reservoir has each cell at the potentials that favour it least, of those that the two crystals allow with the difference between the two mixed elements held as given. A relaxation has settled once its forces are under 0.12 eV/Å and the next step promises under 0.03 eV, or once they are under 0.35 eV/Å and two steps have gained under 0.03 eV.", "check_against_measurements": {"summary": "This method failed its comparison with measurements on such contacts. Against 47 published barriers of cleanly laid contacts on III–V crystals, nearly all pure metals and two on an antimony-covered face, it was 0.30 eV off (root mean square), and 0.19 eV too low on average. The difference between two contacts on one crystal was 0.22 eV off, which is worse than the 0.17 eV of predicting none, though the difference between two semiconductors under one metal did beat that. These compounds, the ordered alloys and interface energies are unchecked. So these values are this method's, and aren't known to be a real contact's.", "properties": {}}, "notes": ["every interface is clean and at 0 K; the search lets the outer 3 to 4 Å of each crystal mix, which for a reactive metal can take up most or all of the contact, as that may be only 11 Å thick", "the search is short and can miss the lowest arrangement, and the barriers have no image lowering or band bending", "the k-mesh is shifted to leave out the zone's centre, so states at a band's very edge aren't sampled; a negative barrier means that the Fermi level lies in the band, and its size is rough", "VASP supplied the band edges' small steps from the k-mesh to the true extrema, and the spin–orbit shift", "the two mixed elements' chemical potentials differ as the energies of formation of CdTe and ZnTe do, or as nearly as the contact allows", "CdZnTe₂ is an ordered crystal, which stands for the alloy with equal parts", "a parent compound's calculated gap is 0.2 to 0.4 eV too narrow, so this crystal's is probably narrower than the real alloy's", "the comparison with measurements above has no II–VI crystal; in a separate one, electron barriers on ZnS, ZnTe and CdTe were nearly 0.4 eV too low"], "caution": "Some of these results are doubtful; see the notes after them.", "electron_barrier_eV": 0.7, "hole_barrier_eV": 0.78, "hse06_band_gap_eV": 1.48, "interface_energy_J_per_m2": 0.74, "interface_energy_with_no_reservoir_J_per_m2": 1.12, "values_are": "means over the cells", "cells_without_a_result": 0, "barrier_standard_error_eV": 0.07, "barrier_standard_error_is": "from the 0.14 eV by which such a contact's cells usually scatter", "chemical_potentials_against_the_elements_eV": {"Cd": -0.56, "Zn": -0.56, "Te": -0.56, "Ta": -0.35, "Ru": -0.35}, "cells": [{"contact_face": "(001)", "contact_strains_percent": [3.7, 3.7], "area_angstrom2": 39.9, "formula": "Cd8Ru20Ta16Te18Zn8", "electron_barrier_eV": 0.7, "hole_barrier_eV": 0.77, "interface_energy_J_per_m2": 0.78, "depth_of_the_deepest_atom_whose_bonding_differs_from_the_bulks_angstrom": 3.4, "k_mesh": [4, 4, 1], "largest_force_eV_per_angstrom": 0.14, "relaxation_settled": true, "thickest_mixed_layer_angstrom": 0.0, "contact_atoms": 36, "contact_atoms_over_3.6_angstrom_from_the_semiconductors": 22, "structure_from_the_learned_potential": {"lattice_angstrom": [[4.468, 4.468, 0.0], [-4.468, 4.468, 0.0], [-0.48, 0.16, 40.587]], "species": ["Ru", "Ru", "Ru", "Ru", "Ta", "Ta", "Ta", "Ta", "Ru", "Ru", "Ru", "Ru", "Te", "Te", "Cd", "Cd", "Te", "Te", "Zn", "Zn", "Te", "Te", "Cd", "Cd", "Te", "Te", "Zn", "Zn", "Te", "Te", "Cd", "Cd", "Te", "Te", "Zn", "Zn", "Te", "Te", "Cd", "Cd", "Te", "Te", "Zn", "Te", "Te", "Zn", "Ru", "Ru", "Ru", "Ru", "Ta", "Ta", "Ta", "Ta", "Ru", "Ru", "Ru", "Ru", "Ta", "Ta", "Ta", "Ta", "Ru", "Ru", "Ru", "Ru", "Ta", "Ta", "Ta", "Ta"], "cartesian_positions_angstrom": [[-1.728, 2.229, -17.132], [-1.742, 6.698, -17.131], [0.497, 4.456, -17.128], [-3.97, 4.47, -17.129], [0.496, 6.697, -15.521], [0.504, 2.23, -15.467], [2.732, 4.464, -15.451], [-1.736, 4.464, -15.453], [-1.734, 2.231, -14.164], [0.503, 4.483, -14.156], [-1.721, 6.697, -14.152], [-3.963, 4.444, -14.157], [2.739, 4.458, -12.3], [-1.733, 4.473, -12.298], [0.61, 6.695, -12.13], [2.14, 2.234, -10.31], [0.228, 6.7, -9.281], [-0.367, 2.232, -9.369], [0.01, 0.095, -7.843], [0.011, 4.368, -7.844], [2.234, 4.468, -6.376], [-2.234, 4.468, -6.376], [2.234, 2.234, -4.653], [2.234, 6.702, -4.653], [0.0, 6.702, -2.929], [0.0, 2.234, -2.929], [0.0, 0.0, -1.464], [0.0, 4.468, -1.464], [2.234, 4.468, 0.0], [-2.234, 4.468, 0.0], [2.234, 2.234, 1.724], [2.234, 6.702, 1.724], [0.0, 6.702, 3.447], [0.0, 2.234, 3.447], [0.0, 0.0, 4.912], [0.0, 4.468, 4.912], [2.234, 4.468, 6.376], [-2.234, 4.468, 6.376], [2.146, 2.247, 8.097], [2.337, 6.714, 8.097], [0.006, 1.932, 9.871], [0.005, 6.746, 9.806], [0.011, 4.324, 10.689], [-2.239, 4.603, 12.375], [2.256, 4.608, 12.375], [0.007, 6.946, 12.505], [0.012, 4.638, 14.146], [2.278, 2.37, 14.159], [-2.26, 2.369, 14.16], [0.012, 0.136, 14.195], [0.01, 2.385, 15.485], [-2.224, 4.609, 15.495], [2.246, 4.608, 15.496], [0.01, 6.841, 15.554], [0.011, 4.605, 17.146], [-2.21, 2.381, 17.149], [2.232, 2.381, 17.149], [0.011, 0.161, 17.161], [0.013, 6.85, 18.745], [2.245, 4.618, 18.736], [-2.218, 4.618, 18.736], [0.014, 2.386, 18.738], [0.014, 0.16, 20.309], [-2.213, 2.387, 20.31], [2.242, 2.387, 20.309], [0.014, 4.614, 20.31], [0.018, 6.856, 21.866], [2.251, 4.622, 21.882], [-2.216, 4.623, 21.882], [0.018, 2.389, 21.878]]}, "structure_relaxed_in_r2scan": {"lattice_angstrom": [[4.468, 4.468, 0.0], [-4.468, 4.468, 0.0], [-0.457, 0.108, 40.431]], "species": ["Ru", "Ru", "Ru", "Ru", "Ta", "Ta", "Ta", "Ta", "Ru", "Ru", "Ru", "Ru", "Te", "Te", "Cd", "Cd", "Te", "Te", "Zn", "Zn", "Te", "Te", "Cd", "Cd", "Te", "Te", "Zn", "Zn", "Te", "Te", "Cd", "Cd", "Te", "Te", "Zn", "Zn", "Te", "Te", "Cd", "Cd", "Te", "Te", "Zn", "Te", "Te", "Zn", "Ru", "Ru", "Ru", "Ru", "Ta", "Ta", "Ta", "Ta", "Ru", "Ru", "Ru", "Ru", "Ta", "Ta", "Ta", "Ta", "Ru", "Ru", "Ru", "Ru", "Ta", "Ta", "Ta", "Ta"], "cartesian_positions_angstrom": [[-1.766, 2.232, -17.056], [-1.76, 6.7, -17.022], [0.478, 4.458, -17.01], [-3.988, 4.461, -17.048], [0.473, 6.697, -15.437], [0.482, 2.232, -15.352], [2.709, 4.471, -15.416], [-1.763, 4.457, -15.424], [-1.777, 2.239, -14.122], [0.476, 4.527, -14.054], [-1.711, 6.701, -14.052], [-3.989, 4.42, -14.078], [2.723, 4.486, -12.235], [-1.743, 4.433, -12.235], [0.564, 6.703, -12.121], [2.118, 2.23, -10.348], [0.197, 6.698, -9.286], [-0.362, 2.23, -9.351], [0.012, 0.099, -7.847], [0.012, 4.362, -7.847], [2.234, 4.468, -6.376], [-2.234, 4.468, -6.376], [2.234, 2.234, -4.653], [2.234, 6.702, -4.653], [0.0, 6.702, -2.929], [0.0, 2.234, -2.929], [0.0, 0.0, -1.464], [0.0, 4.468, -1.464], [2.234, 4.468, 0.0], [-2.234, 4.468, 0.0], [2.234, 2.234, 1.724], [2.234, 6.702, 1.724], [0.0, 6.702, 3.447], [0.0, 2.234, 3.447], [0.0, 0.0, 4.912], [0.0, 4.468, 4.912], [2.234, 4.468, 6.376], [-2.234, 4.468, 6.376], [2.131, 2.248, 8.107], [2.349, 6.716, 8.106], [0.006, 1.98, 9.883], [0.008, 6.743, 9.799], [0.011, 4.339, 10.799], [-2.29, 4.632, 12.338], [2.31, 4.629, 12.339], [0.015, 6.923, 12.466], [0.011, 4.679, 14.042], [2.319, 2.365, 14.105], [-2.288, 2.369, 14.118], [0.018, 0.108, 14.183], [0.013, 2.382, 15.428], [-2.226, 4.599, 15.496], [2.25, 4.604, 15.486], [0.012, 6.835, 15.517], [0.016, 4.609, 17.038], [-2.218, 2.375, 17.099], [2.236, 2.376, 17.077], [0.013, 0.139, 17.131], [-0.0, 6.803, 18.745], [2.224, 4.59, 18.68], [-2.193, 4.601, 18.702], [0.009, 2.378, 18.649], [-0.002, 0.17, 20.237], [-2.156, 2.322, 20.262], [2.141, 2.354, 20.26], [0.037, 4.468, 20.312], [0.002, 6.793, 21.745], [2.256, 4.565, 21.813], [-2.215, 4.578, 21.788], [0.012, 2.33, 21.862]]}}, {"contact_face": "(100)", "contact_strains_percent": [3.7, -6.7], "area_angstrom2": 39.9, "formula": "Cd8Ru20Ta16Te18Zn8", "electron_barrier_eV": 0.69, "hole_barrier_eV": 0.79, "interface_energy_J_per_m2": 0.77, "k_mesh": [4, 4, 1], "largest_force_eV_per_angstrom": 0.106, "relaxation_settled": true, "thickest_mixed_layer_angstrom": 0.0, "contact_atoms": 36, "contact_atoms_over_3.6_angstrom_from_the_semiconductors": 22, "structure_from_the_learned_potential": {"lattice_angstrom": [[4.468, 4.468, 0.0], [-4.468, 4.468, 0.0], [1.756, -2.075, 40.587]], "species": ["Ru", "Ru", "Ru", "Ru", "Ta", "Ta", "Ta", "Ta", "Ru", "Ru", "Ru", "Ru", "Te", "Te", "Cd", "Cd", "Te", "Te", "Zn", "Zn", "Te", "Te", "Cd", "Cd", "Te", "Te", "Zn", "Zn", "Te", "Te", "Cd", "Cd", "Te", "Te", "Zn", "Zn", "Te", "Te", "Cd", "Cd", "Te", "Te", "Zn", "Te", "Te", "Zn", "Ru", "Ru", "Ru", "Ru", "Ta", "Ta", "Ta", "Ta", "Ru", "Ru", "Ru", "Ru", "Ta", "Ta", "Ta", "Ta", "Ru", "Ru", "Ru", "Ru", "Ta", "Ta", "Ta", "Ta"], "cartesian_positions_angstrom": [[-1.73, 2.228, -17.133], [-1.744, 6.699, -17.132], [-3.972, 4.471, -17.13], [0.495, 4.456, -17.129], [0.494, 6.697, -15.521], [-1.738, 4.464, -15.453], [2.73, 4.465, -15.453], [0.502, 2.23, -15.468], [-1.735, 2.231, -14.166], [-3.966, 4.444, -14.158], [0.502, 4.483, -14.157], [-1.724, 6.697, -14.153], [2.737, 4.458, -12.301], [-1.734, 4.473, -12.3], [0.608, 6.696, -12.132], [2.142, 2.235, -10.313], [0.225, 6.7, -9.284], [-0.368, 2.232, -9.368], [0.01, 0.096, -7.842], [0.011, 4.366, -7.843], [2.234, 4.468, -6.376], [-2.234, 4.468, -6.376], [2.234, 2.234, -4.653], [2.234, 6.702, -4.653], [0.0, 6.702, -2.929], [0.0, 2.234, -2.929], [0.0, 0.0, -1.464], [0.0, 4.468, -1.464], [2.234, 4.468, 0.0], [-2.234, 4.468, 0.0], [2.234, 2.234, 1.724], [2.234, 6.702, 1.724], [0.0, 6.702, 3.447], [0.0, 2.234, 3.447], [0.0, 0.0, 4.912], [0.0, 4.468, 4.912], [2.234, 4.468, 6.376], [-2.234, 4.468, 6.376], [2.143, 2.246, 8.098], [2.341, 6.714, 8.098], [0.006, 1.929, 9.875], [0.005, 6.744, 9.805], [0.011, 4.323, 10.69], [-2.24, 4.603, 12.373], [2.257, 4.609, 12.373], [0.008, 6.944, 12.504], [0.014, 4.637, 14.143], [-2.259, 2.369, 14.158], [2.278, 2.37, 14.157], [0.011, 0.136, 14.193], [0.011, 2.385, 15.483], [-2.224, 4.609, 15.493], [2.247, 4.608, 15.495], [0.01, 6.841, 15.551], [-2.21, 2.38, 17.148], [0.01, 4.605, 17.144], [2.232, 2.382, 17.147], [0.012, 0.161, 17.159], [2.245, 4.618, 18.736], [0.014, 6.85, 18.742], [0.014, 2.386, 18.741], [-2.218, 4.617, 18.73], [-2.216, 2.39, 20.309], [0.018, 0.157, 20.308], [0.011, 4.617, 20.308], [2.245, 2.383, 20.309], [2.252, 4.622, 21.867], [0.017, 6.855, 21.877], [0.018, 2.389, 21.885], [-2.216, 4.622, 21.871]]}, "structure_relaxed_in_r2scan": {"lattice_angstrom": [[4.468, 4.468, 0.0], [-4.468, 4.468, 0.0], [1.763, -2.108, 40.378]], "species": ["Ru", "Ru", "Ru", "Ru", "Ta", "Ta", "Ta", "Ta", "Ru", "Ru", "Ru", "Ru", "Te", "Te", "Cd", "Cd", "Te", "Te", "Zn", "Zn", "Te", "Te", "Cd", "Cd", "Te", "Te", "Zn", "Zn", "Te", "Te", "Cd", "Cd", "Te", "Te", "Zn", "Zn", "Te", "Te", "Cd", "Cd", "Te", "Te", "Zn", "Te", "Te", "Zn", "Ru", "Ru", "Ru", "Ru", "Ta", "Ta", "Ta", "Ta", "Ru", "Ru", "Ru", "Ru", "Ta", "Ta", "Ta", "Ta", "Ru", "Ru", "Ru", "Ru", "Ta", "Ta", "Ta", "Ta"], "cartesian_positions_angstrom": [[-1.776, 2.224, -17.056], [-1.776, 6.683, -17.013], [-3.979, 4.479, -17.027], [0.478, 4.473, -17.034], [0.47, 6.698, -15.446], [-1.762, 4.455, -15.394], [2.703, 4.472, -15.453], [0.475, 2.234, -15.351], [-1.784, 2.216, -14.118], [-4.008, 4.413, -14.063], [0.481, 4.526, -14.065], [-1.715, 6.718, -14.044], [2.721, 4.49, -12.238], [-1.747, 4.436, -12.238], [0.56, 6.701, -12.122], [2.123, 2.23, -10.35], [0.2, 6.7, -9.285], [-0.36, 2.234, -9.357], [0.012, 0.103, -7.848], [0.012, 4.363, -7.847], [2.234, 4.468, -6.376], [-2.234, 4.468, -6.376], [2.234, 2.234, -4.653], [2.234, 6.702, -4.653], [0.0, 6.702, -2.929], [0.0, 2.234, -2.929], [0.0, 0.0, -1.464], [0.0, 4.468, -1.464], [2.234, 4.468, 0.0], [-2.234, 4.468, 0.0], [2.234, 2.234, 1.724], [2.234, 6.702, 1.724], [0.0, 6.702, 3.447], [0.0, 2.234, 3.447], [0.0, 0.0, 4.912], [0.0, 4.468, 4.912], [2.234, 4.468, 6.376], [-2.234, 4.468, 6.376], [2.13, 2.247, 8.106], [2.348, 6.715, 8.106], [0.006, 1.972, 9.881], [0.005, 6.737, 9.796], [0.007, 4.332, 10.791], [-2.29, 4.623, 12.334], [2.305, 4.62, 12.333], [0.015, 6.908, 12.463], [0.025, 4.66, 14.056], [-2.291, 2.342, 14.109], [2.323, 2.364, 14.108], [-0.002, 0.09, 14.169], [0.012, 2.369, 15.418], [-2.23, 4.596, 15.463], [2.246, 4.594, 15.516], [0.01, 6.826, 15.519], [-2.208, 2.379, 17.083], [-0.005, 4.584, 17.057], [2.248, 2.37, 17.088], [0.001, 0.118, 17.111], [2.19, 4.632, 18.749], [0.044, 6.778, 18.757], [0.018, 2.348, 18.622], [-2.24, 4.606, 18.628], [-2.121, 2.468, 20.22], [0.041, 0.165, 20.216], [-0.142, 4.448, 20.225], [2.182, 2.305, 20.225], [2.186, 4.63, 21.677], [0.038, 6.778, 21.684], [0.01, 2.343, 21.812], [-2.249, 4.601, 21.818]]}}, {"contact_face": "(101)", "contact_strains_percent": [-1.9, -2.2], "area_angstrom2": 79.8, "formula": "Cd16Ru36Ta36Te36Zn15", "electron_barrier_eV": 0.61, "hole_barrier_eV": 0.87, "interface_energy_J_per_m2": 0.85, "rough_electron_barriers_at_the_semiconductors_upper_and_lower_faces_from_the_field_in_its_middle_eV": [0.88, 0.35], "depth_of_the_deepest_atom_whose_bonding_differs_from_the_bulks_angstrom": 3.4, "k_mesh": [4, 4, 1], "largest_force_eV_per_angstrom": 0.078, "relaxation_settled": true, "thickest_mixed_layer_angstrom": 0.0, "contact_atoms": 72, "contact_atoms_over_3.6_angstrom_from_the_semiconductors": 48, "structure_from_the_learned_potential": {"lattice_angstrom": [[8.936, 0.0, 0.0], [0.0, 8.936, 0.0], [-3.762, 3.785, 41.137]], "species": ["Ta", "Ta", "Ta", "Ta", "Ta", "Ta", "Ru", "Ru", "Ru", "Ru", "Ru", "Ru", "Ru", "Ru", "Ru", "Ru", "Ru", "Ru", "Ta", "Ta", "Ta", "Ta", "Ta", "Ta", "Te", "Te", "Te", "Te", "Cd", "Cd", "Cd", "Cd", "Te", "Te", "Te", "Te", "Zn", "Zn", "Zn", "Zn", "Te", "Te", "Te", "Te", "Cd", "Cd", "Cd", "Cd", "Te", "Te", "Te", "Te", "Zn", "Zn", "Zn", "Zn", "Te", "Te", "Te", "Te", "Cd", "Cd", "Cd", "Cd", "Te", "Te", "Te", "Te", "Zn", "Zn", "Zn", "Zn", "Te", "Te", "Te", "Te", "Cd", "Cd", "Cd", "Cd", "Te", "Te", "Te", "Te", "Zn", "Zn", "Zn", "Te", "Te", "Te", "Te", "Ta", "Ta", "Ta", "Ta", "Ta", "Ta", "Ru", "Ru", "Ru", "Ru", "Ru", "Ru", "Ru", "Ru", "Ru", "Ru", "Ru", "Ru", "Ta", "Ta", "Ta", "Ta", "Ta", "Ta", "Ta", "Ta", "Ta", "Ta", "Ta", "Ta", "Ru", "Ru", "Ru", "Ru", "Ru", "Ru", "Ta", "Ta", "Ta", "Ta", "Ta", "Ta", "Ru", "Ru", "Ru", "Ru", "Ru", "Ru"], "cartesian_positions_angstrom": [[3.441, 3.675, -16.996], [3.439, 0.686, -16.996], [7.895, 0.691, -16.97], [7.897, 3.666, -16.968], [3.447, 6.647, -16.957], [7.907, 6.646, -16.934], [1.206, 2.182, -17.02], [5.671, 2.184, -16.999], [1.218, 8.125, -16.964], [5.689, 8.128, -16.937], [1.218, 5.17, -16.957], [5.69, 5.168, -16.933], [3.413, 2.184, -14.951], [7.875, 2.182, -14.912], [3.539, 8.134, -14.887], [8.011, 8.135, -14.87], [3.541, 5.166, -14.883], [8.006, 5.158, -14.863], [1.197, 0.698, -14.624], [1.198, 3.654, -14.611], [5.664, 0.712, -14.572], [5.667, 3.656, -14.562], [1.232, 6.645, -14.428], [5.689, 6.656, -14.401], [2.391, 8.488, -12.417], [2.385, 4.811, -12.413], [6.838, 8.455, -12.388], [6.843, 4.888, -12.361], [4.237, 2.151, -12.267], [0.221, 2.132, -12.238], [6.659, 2.566, -10.338], [2.256, 6.655, -10.057], [0.239, 2.237, -9.353], [4.153, 2.232, -9.347], [8.622, 6.703, -9.335], [4.832, 6.697, -9.337], [-0.004, -0.084, -7.837], [0.008, 4.568, -7.829], [4.477, -0.084, -7.847], [4.463, 4.56, -7.834], [6.702, 8.936, -6.376], [6.702, 4.468, -6.376], [2.234, 0.0, -6.376], [2.234, 4.468, -6.376], [6.702, 6.702, -4.653], [6.702, 2.234, -4.653], [2.234, 6.702, -4.653], [2.234, 2.234, -4.653], [8.936, 6.702, -2.929], [0.0, 2.234, -2.929], [4.468, 6.702, -2.929], [4.468, 2.234, -2.929], [0.0, 0.0, -1.464], [0.0, 4.468, -1.464], [4.468, 0.0, -1.464], [4.468, 4.468, -1.464], [6.702, 8.936, 0.0], [6.702, 4.468, 0.0], [2.234, 0.0, 0.0], [2.234, 4.468, 0.0], [6.702, 6.702, 1.724], [6.702, 2.234, 1.724], [2.234, 6.702, 1.724], [2.234, 2.234, 1.724], [8.936, 6.702, 3.447], [0.0, 2.234, 3.447], [4.468, 6.702, 3.447], [4.468, 2.234, 3.447], [0.0, 0.0, 4.912], [0.0, 4.468, 4.912], [4.468, 0.0, 4.912], [4.468, 4.468, 4.912], [6.702, 8.936, 6.376], [6.702, 4.468, 6.376], [2.234, 0.0, 6.376], [2.234, 4.468, 6.376], [6.591, 6.707, 8.082], [6.716, 2.219, 8.117], [2.394, 6.694, 8.094], [2.265, 2.224, 8.124], [8.953, 2.531, 9.801], [4.493, 2.384, 9.839], [4.494, 6.53, 9.931], [8.913, 6.779, 9.801], [4.619, 8.948, 10.707], [0.192, 0.222, 10.794], [8.246, 6.2, 12.287], [2.356, 0.024, 12.578], [6.784, 0.08, 12.588], [1.377, 4.251, 12.774], [5.573, 4.392, 12.798], [7.867, 4.528, 14.518], [3.413, 4.479, 14.692], [7.83, 7.428, 14.75], [3.383, 1.522, 14.764], [3.384, 7.445, 14.774], [7.85, 1.53, 14.798], [1.165, 5.945, 15.064], [5.596, 5.958, 15.088], [1.064, -0.006, 15.088], [5.633, 2.983, 15.106], [5.542, 0.006, 15.093], [1.11, 2.972, 15.112], [7.863, 5.958, 17.114], [3.387, 0.005, 17.128], [7.855, 0.017, 17.147], [3.394, 2.987, 17.156], [3.396, 5.963, 17.158], [7.863, 2.984, 17.163], [1.161, 4.472, 17.168], [5.65, 4.471, 17.174], [1.158, 7.444, 17.163], [5.642, 7.455, 17.187], [5.633, 1.485, 17.205], [1.172, 1.48, 17.197], [7.978, 4.479, 19.557], [3.507, 4.474, 19.569], [7.986, 7.442, 19.547], [3.514, 7.45, 19.564], [7.977, 1.496, 19.561], [3.504, 1.49, 19.582], [1.241, 2.985, 19.393], [5.7, 2.987, 19.401], [1.249, 5.957, 19.386], [5.715, 5.957, 19.386], [1.248, -0.002, 19.388], [5.713, 0.003, 19.403], [6.284, 4.467, 21.762], [1.819, 4.468, 21.772], [6.289, 7.464, 21.757], [1.823, 7.468, 21.765], [6.274, 1.499, 21.772], [1.811, 1.499, 21.78], [8.541, 2.983, 21.941], [4.077, 2.984, 21.965], [8.558, 5.967, 21.922], [4.093, 5.967, 21.936], [8.542, 0.015, 21.939], [4.08, 0.012, 21.965]]}, "structure_relaxed_in_r2scan": {"lattice_angstrom": [[8.936, 0.0, 0.0], [0.0, 8.936, 0.0], [-4.824, 3.732, 41.157]], "species": ["Ta", "Ta", "Ta", "Ta", "Ta", "Ta", "Ru", "Ru", "Ru", "Ru", "Ru", "Ru", "Ru", "Ru", "Ru", "Ru", "Ru", "Ru", "Ta", "Ta", "Ta", "Ta", "Ta", "Ta", "Te", "Te", "Te", "Te", "Cd", "Cd", "Cd", "Cd", "Te", "Te", "Te", "Te", "Zn", "Zn", "Zn", "Zn", "Te", "Te", "Te", "Te", "Cd", "Cd", "Cd", "Cd", "Te", "Te", "Te", "Te", "Zn", "Zn", "Zn", "Zn", "Te", "Te", "Te", "Te", "Cd", "Cd", "Cd", "Cd", "Te", "Te", "Te", "Te", "Zn", "Zn", "Zn", "Zn", "Te", "Te", "Te", "Te", "Cd", "Cd", "Cd", "Cd", "Te", "Te", "Te", "Te", "Zn", "Zn", "Zn", "Te", "Te", "Te", "Te", "Ta", "Ta", "Ta", "Ta", "Ta", "Ta", "Ru", "Ru", "Ru", "Ru", "Ru", "Ru", "Ru", "Ru", "Ru", "Ru", "Ru", "Ru", "Ta", "Ta", "Ta", "Ta", "Ta", "Ta", "Ta", "Ta", "Ta", "Ta", "Ta", "Ta", "Ru", "Ru", "Ru", "Ru", "Ru", "Ru", "Ta", "Ta", "Ta", "Ta", "Ta", "Ta", "Ru", "Ru", "Ru", "Ru", "Ru", "Ru"], "cartesian_positions_angstrom": [[3.423, 3.685, -17.048], [3.423, 0.691, -17.053], [7.879, 0.695, -17.023], [7.884, 3.68, -17.018], [3.408, 6.654, -16.978], [7.867, 6.655, -16.961], [1.181, 2.188, -17.048], [5.646, 2.189, -17.042], [1.169, 8.136, -16.998], [5.642, 8.14, -16.986], [1.171, 5.172, -16.99], [5.644, 5.169, -16.983], [3.403, 2.186, -14.996], [7.858, 2.186, -14.953], [3.558, 8.151, -14.913], [8.028, 8.158, -14.892], [3.561, 5.158, -14.908], [8.021, 5.149, -14.889], [1.196, 0.7, -14.697], [1.194, 3.668, -14.677], [5.655, 0.712, -14.646], [5.656, 3.672, -14.635], [1.215, 6.651, -14.466], [5.678, 6.662, -14.43], [2.292, 8.466, -12.446], [2.298, 4.841, -12.442], [6.751, 8.463, -12.426], [6.759, 4.864, -12.395], [4.077, 2.152, -12.325], [0.118, 2.117, -12.303], [6.678, 2.694, -10.31], [2.243, 6.656, -10.066], [0.272, 2.228, -9.38], [4.168, 2.233, -9.385], [8.599, 6.702, -9.349], [4.831, 6.701, -9.356], [-0.011, -0.094, -7.852], [0.007, 4.586, -7.839], [4.478, -0.097, -7.856], [4.459, 4.587, -7.844], [6.702, 8.936, -6.376], [6.702, 4.468, -6.376], [2.234, 0.0, -6.376], [2.234, 4.468, -6.376], [6.702, 6.702, -4.653], [6.702, 2.234, -4.653], [2.234, 6.702, -4.653], [2.234, 2.234, -4.653], [8.936, 6.702, -2.929], [0.0, 2.234, -2.929], [4.468, 6.702, -2.929], [4.468, 2.234, -2.929], [0.0, 0.0, -1.464], [0.0, 4.468, -1.464], [4.468, 0.0, -1.464], [4.468, 4.468, -1.464], [6.702, 8.936, 0.0], [6.702, 4.468, 0.0], [2.234, 0.0, 0.0], [2.234, 4.468, 0.0], [6.702, 6.702, 1.724], [6.702, 2.234, 1.724], [2.234, 6.702, 1.724], [2.234, 2.234, 1.724], [8.936, 6.702, 3.447], [0.0, 2.234, 3.447], [4.468, 6.702, 3.447], [4.468, 2.234, 3.447], [0.0, 0.0, 4.912], [0.0, 4.468, 4.912], [4.468, 0.0, 4.912], [4.468, 4.468, 4.912], [6.702, 8.936, 6.376], [6.702, 4.468, 6.376], [2.234, 0.0, 6.376], [2.234, 4.468, 6.376], [6.625, 6.71, 8.091], [6.746, 2.219, 8.128], [2.444, 6.701, 8.087], [2.286, 2.22, 8.126], [8.99, 2.54, 9.814], [4.514, 2.414, 9.844], [4.527, 6.53, 9.939], [8.968, 6.727, 9.778], [4.707, 8.964, 10.64], [0.22, 0.19, 10.708], [8.266, 6.22, 12.265], [2.448, -0.049, 12.629], [6.935, 0.111, 12.622], [1.577, 4.349, 12.81], [5.762, 4.391, 12.822], [8.093, 4.575, 14.477], [3.621, 4.394, 14.831], [8.043, 7.374, 14.743], [3.571, 1.415, 14.769], [3.589, 7.434, 14.801], [8.054, 1.496, 14.846], [1.429, 5.887, 15.123], [5.746, 5.888, 15.114], [1.176, -0.043, 15.09], [5.827, 2.944, 15.107], [5.693, -0.028, 15.102], [1.31, 2.94, 15.108], [8.082, 5.912, 17.124], [3.615, -0.044, 17.177], [8.076, -0.023, 17.186], [3.616, 2.941, 17.168], [3.626, 5.914, 17.191], [8.084, 2.942, 17.176], [1.357, 4.428, 17.196], [5.872, 4.424, 17.199], [1.365, 7.42, 17.2], [5.855, 7.417, 17.208], [5.833, 1.445, 17.219], [1.383, 1.441, 17.209], [8.024, 4.436, 19.577], [3.554, 4.43, 19.579], [8.023, 7.404, 19.583], [3.55, 7.406, 19.595], [8.026, 1.459, 19.579], [3.553, 1.451, 19.607], [1.365, 2.937, 19.381], [5.827, 2.94, 19.385], [1.355, 5.921, 19.373], [5.826, 5.921, 19.38], [1.368, -0.036, 19.388], [5.834, -0.036, 19.389], [5.341, 4.422, 21.743], [0.88, 4.422, 21.742], [5.347, 7.414, 21.747], [0.883, 7.414, 21.747], [5.348, 1.448, 21.759], [0.882, 1.451, 21.76], [7.546, 2.933, 21.949], [3.075, 2.933, 21.966], [7.545, 5.919, 21.925], [3.076, 5.919, 21.945], [7.552, -0.03, 21.951], [3.074, -0.03, 21.969]]}}, {"contact_face": "(101)", "contact_strains_percent": [4.0, 3.7], "area_angstrom2": 59.9, "formula": "Cd13Ru28Ta28Te27Zn11", "electron_barrier_eV": 0.78, "hole_barrier_eV": 0.7, "interface_energy_J_per_m2": 0.57, "depth_of_the_deepest_atom_whose_bonding_differs_from_the_bulks_angstrom": 3.5, "k_mesh": [4, 4, 1], "largest_force_eV_per_angstrom": 0.081, "relaxation_settled": true, "thickest_mixed_layer_angstrom": 0.0, "contact_atoms": 56, "contact_atoms_over_3.6_angstrom_from_the_semiconductors": 40, "structure_from_the_learned_potential": {"lattice_angstrom": [[4.468, 4.468, 0.0], [-8.936, 4.468, 0.0], [5.281, -0.923, 42.378]], "species": ["Ta", "Ta", "Ta", "Ta", "Ru", "Ru", "Ru", "Ru", "Ru", "Ru", "Ru", "Ru", "Ta", "Ta", "Ta", "Ta", "Te", "Te", "Te", "Cd", "Cd", "Cd", "Te", "Te", "Te", "Zn", "Zn", "Zn", "Te", "Te", "Te", "Cd", "Cd", "Cd", "Te", "Te", "Te", "Zn", "Zn", "Zn", "Te", "Te", "Te", "Cd", "Cd", "Cd", "Te", "Te", "Te", "Zn", "Zn", "Zn", "Te", "Te", "Te", "Cd", "Cd", "Cd", "Te", "Te", "Te", "Zn", "Cd", "Zn", "Te", "Te", "Te", "Ta", "Ta", "Ta", "Ta", "Ru", "Ru", "Ru", "Ru", "Ru", "Ru", "Ru", "Ru", "Ta", "Ta", "Ta", "Ta", "Ru", "Ru", "Ru", "Ru", "Ta", "Ta", "Ta", "Ta", "Ru", "Ru", "Ru", "Ru", "Ta", "Ta", "Ta", "Ta", "Ru", "Ru", "Ru", "Ru", "Ta", "Ta", "Ta", "Ta"], "cartesian_positions_angstrom": [[-1.053, 5.834, -16.687], [-3.285, 3.606, -16.683], [0.102, 0.225, -16.678], [2.326, 2.443, -16.675], [-3.825, 6.378, -16.842], [-6.071, 4.161, -16.829], [-0.496, 3.038, -16.647], [1.789, 5.223, -16.643], [-4.431, 2.517, -14.76], [-5.385, 7.927, -14.725], [1.118, 1.426, -14.721], [-2.29, 4.848, -14.682], [-2.684, 7.477, -14.498], [-4.91, 5.247, -14.465], [0.615, 4.155, -14.327], [-1.61, 1.93, -14.327], [-6.799, 4.873, -12.395], [2.622, 4.379, -12.357], [-1.334, 3.872, -12.318], [-4.114, 2.272, -12.092], [-3.662, 6.365, -11.984], [2.127, 2.356, -10.057], [-0.227, 6.696, -9.4], [-4.224, 6.69, -9.242], [-0.418, 2.248, -9.276], [-4.432, 4.357, -7.874], [0.018, 0.116, -7.789], [-0.014, 4.497, -7.89], [-6.702, 4.468, -6.376], [2.234, 4.468, -6.376], [-2.234, 4.468, -6.376], [-2.234, 6.702, -4.653], [-6.702, 6.702, -4.653], [-2.234, 2.234, -4.653], [-4.468, 2.234, -2.929], [-4.468, 6.702, -2.929], [0.0, 2.234, -2.929], [-4.468, 4.468, -1.464], [0.0, 0.0, -1.464], [0.0, 4.468, -1.464], [-6.702, 4.468, 0.0], [2.234, 4.468, 0.0], [-2.234, 4.468, 0.0], [-2.234, 6.702, 1.724], [-6.702, 6.702, 1.724], [-2.234, 2.234, 1.724], [-4.468, 2.234, 3.447], [-4.468, 6.702, 3.447], [0.0, 2.234, 3.447], [-4.468, 4.468, 4.912], [0.0, 0.0, 4.912], [0.0, 4.468, 4.912], [-6.702, 4.468, 6.376], [2.234, 4.468, 6.376], [-2.234, 4.468, 6.376], [-2.102, 6.727, 8.035], [-6.883, 6.734, 8.123], [-2.075, 2.243, 8.147], [0.074, 6.335, 9.699], [-4.475, 6.625, 9.648], [0.028, 1.819, 10.036], [-4.332, 4.234, 10.511], [-4.812, 7.663, 12.204], [-0.144, 2.762, 12.479], [1.695, 5.132, 12.5], [-2.301, 4.638, 12.517], [-6.185, 4.178, 12.587], [-2.443, 2.618, 14.505], [-0.224, 4.875, 14.524], [-5.758, 6.002, 14.669], [-3.509, 8.221, 14.727], [2.782, 4.133, 14.801], [-5.148, 3.11, 14.916], [-3.101, 5.531, 14.936], [0.454, 1.982, 14.894], [-1.341, 3.768, 16.812], [0.942, 5.954, 16.822], [-6.867, 4.861, 17.014], [-4.653, 7.104, 17.03], [-4.122, 4.31, 16.886], [1.499, 3.178, 16.813], [-1.868, 6.558, 16.895], [-0.736, 0.947, 16.826], [2.54, 4.363, 18.977], [-5.155, 3.125, 19.086], [0.312, 2.128, 18.964], [-2.921, 5.355, 19.086], [-2.364, 2.568, 18.994], [-5.801, 6.003, 19.329], [-0.132, 4.8, 18.992], [-3.562, 8.243, 19.324], [1.029, 5.873, 21.094], [-6.468, 4.437, 21.467], [-1.2, 3.635, 21.092], [-4.231, 6.668, 21.466], [-3.832, 4.037, 21.282], [1.746, 2.928, 21.279], [-1.599, 6.272, 21.28], [-0.493, 0.688, 21.278], [-4.749, 2.72, 23.478], [0.956, 1.484, 23.571], [-2.514, 4.954, 23.48], [3.195, 3.712, 23.564], [-5.3, 5.503, 23.568], [0.356, 4.319, 23.238], [-3.062, 7.739, 23.568], [-1.872, 2.089, 23.241]]}, "structure_relaxed_in_r2scan": {"lattice_angstrom": [[4.468, 4.468, 0.0], [-8.936, 4.468, 0.0], [5.209, -0.873, 42.303]], "species": ["Ta", "Ta", "Ta", "Ta", "Ru", "Ru", "Ru", "Ru", "Ru", "Ru", "Ru", "Ru", "Ta", "Ta", "Ta", "Ta", "Te", "Te", "Te", "Cd", "Cd", "Cd", "Te", "Te", "Te", "Zn", "Zn", "Zn", "Te", "Te", "Te", "Cd", "Cd", "Cd", "Te", "Te", "Te", "Zn", "Zn", "Zn", "Te", "Te", "Te", "Cd", "Cd", "Cd", "Te", "Te", "Te", "Zn", "Zn", "Zn", "Te", "Te", "Te", "Cd", "Cd", "Cd", "Te", "Te", "Te", "Zn", "Cd", "Zn", "Te", "Te", "Te", "Ta", "Ta", "Ta", "Ta", "Ru", "Ru", "Ru", "Ru", "Ru", "Ru", "Ru", "Ru", "Ta", "Ta", "Ta", "Ta", "Ru", "Ru", "Ru", "Ru", "Ta", "Ta", "Ta", "Ta", "Ru", "Ru", "Ru", "Ru", "Ta", "Ta", "Ta", "Ta", "Ru", "Ru", "Ru", "Ru", "Ta", "Ta", "Ta", "Ta"], "cartesian_positions_angstrom": [[-1.05, 5.828, -16.662], [-3.276, 3.617, -16.667], [0.105, 0.231, -16.631], [2.323, 2.445, -16.623], [-3.828, 6.385, -16.834], [-6.07, 4.163, -16.797], [-0.503, 3.058, -16.593], [1.796, 5.223, -16.592], [-4.416, 2.523, -14.737], [-5.318, 7.87, -14.683], [1.0, 1.542, -14.656], [-2.375, 4.942, -14.629], [-2.676, 7.512, -14.548], [-4.949, 5.226, -14.519], [0.597, 4.202, -14.317], [-1.655, 1.966, -14.314], [-6.801, 4.872, -12.423], [2.638, 4.374, -12.377], [-1.396, 3.967, -12.321], [-4.015, 2.216, -12.062], [-3.757, 6.406, -12.059], [2.106, 2.346, -10.039], [-0.276, 6.692, -9.392], [-4.23, 6.7, -9.282], [-0.443, 2.247, -9.274], [-4.427, 4.367, -7.898], [0.016, 0.131, -7.789], [-0.011, 4.483, -7.891], [-6.702, 4.468, -6.376], [2.234, 4.468, -6.376], [-2.234, 4.468, -6.376], [-2.234, 6.702, -4.653], [-6.702, 6.702, -4.653], [-2.234, 2.234, -4.653], [-4.468, 2.234, -2.929], [-4.468, 6.702, -2.929], [0.0, 2.234, -2.929], [-4.468, 4.468, -1.464], [0.0, 0.0, -1.464], [0.0, 4.468, -1.464], [-6.702, 4.468, 0.0], [2.234, 4.468, 0.0], [-2.234, 4.468, 0.0], [-2.234, 6.702, 1.724], [-6.702, 6.702, 1.724], [-2.234, 2.234, 1.724], [-4.468, 2.234, 3.447], [-4.468, 6.702, 3.447], [0.0, 2.234, 3.447], [-4.468, 4.468, 4.912], [0.0, 0.0, 4.912], [0.0, 4.468, 4.912], [-6.702, 4.468, 6.376], [2.234, 4.468, 6.376], [-2.234, 4.468, 6.376], [-2.07, 6.724, 8.027], [-6.873, 6.736, 8.14], [-2.088, 2.247, 8.16], [0.073, 6.297, 9.715], [-4.448, 6.614, 9.652], [0.032, 1.8, 10.027], [-4.35, 4.208, 10.487], [-4.797, 7.433, 12.286], [-0.161, 2.724, 12.469], [1.781, 5.056, 12.532], [-2.294, 4.635, 12.565], [-6.186, 4.178, 12.642], [-2.432, 2.583, 14.525], [-0.199, 4.837, 14.531], [-5.805, 5.972, 14.743], [-3.526, 8.236, 14.776], [2.824, 4.072, 14.809], [-5.064, 3.012, 14.886], [-3.168, 5.589, 14.916], [0.421, 1.992, 14.904], [-1.373, 3.778, 16.8], [0.922, 5.942, 16.801], [-6.889, 4.849, 17.008], [-4.671, 7.098, 17.044], [-4.136, 4.313, 16.864], [1.479, 3.179, 16.836], [-1.889, 6.56, 16.873], [-0.76, 0.94, 16.846], [2.502, 4.386, 18.963], [-5.171, 3.125, 19.067], [0.283, 2.136, 18.95], [-2.937, 5.354, 19.065], [-2.396, 2.582, 18.95], [-5.836, 6.031, 19.284], [-0.164, 4.807, 18.952], [-3.607, 8.264, 19.289], [0.978, 5.912, 21.094], [-6.506, 4.461, 21.429], [-1.246, 3.669, 21.083], [-4.267, 6.686, 21.419], [-3.876, 4.065, 21.266], [1.709, 2.953, 21.253], [-1.644, 6.3, 21.261], [-0.533, 0.713, 21.254], [-4.821, 2.774, 23.459], [0.897, 1.528, 23.541], [-2.58, 5.004, 23.456], [3.148, 3.744, 23.529], [-5.36, 5.543, 23.57], [0.314, 4.343, 23.224], [-3.119, 7.785, 23.565], [-1.923, 2.107, 23.231]]}}], "notes_on_the_results": {"notes": ["in cells 1, 2, 3 and 4 the two interfaces together are rich in the semiconductor's anions, as the search could choose among a face's endings and add atoms; a real contact with fewer to draw on could have another barrier", "the search could add or remove atoms at the chemical potentials given, as if from a reservoir, and the interface energy includes what that gained; had the two crystals been their only source, with pure elements left over or the alloy's proportions shifted, the same cells would give 1.12 J/m², or less if those elements reacted in turn", "the learned potential has this contact's own cell up to 4% from r²SCAN's, so its choice of cells, and the strain energy that the interface energy rests on, are less sure", "along (001) this ordered alloy is a stack of pure planes, and the search tried only three of each face's four endings, so which parent compound's layer meets the contact, and a surplus of up to a plane, may come from that limit or from only a slight preference"]}, "run_times": ["structure search with the learned potential PET-MAD, 5 runs (70 to 149 atoms): 251 to 1,075 s each on 16 vCPUs (AMD EPYC, Intel Xeon).", "r²SCAN relaxation in our DFT code, 4 runs (70 to 139 atoms): 220 to 510 s each on 16 vCPUs (AMD EPYC, Intel Xeon).", "r²SCAN single point in our DFT code (70 atoms): 321 s on 16 vCPUs (Intel Xeon).", "r²SCAN single point in our DFT code, 2 runs (70 to 107 atoms): 68 to 310 s each on 16 vCPUs (AMD EPYC, Intel Xeon).", "r²SCAN single point in our DFT code (139 atoms): 221 s on 60 vCPUs (AMD EPYC)."]}